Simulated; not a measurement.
{"step": "Mo((CH3)3CNH2)(NH)* → Mo(NH)* + (CH3)3CNH2*", "face": "β-Mo₂N(001)", "about": "Part of a network of reactions for the thermal atomic layer deposition of Mo2N on itself. The slab was cut from the crystal at rev-vdW-DF2's lattice (a = 4.244, c = 7.987 Å), and is 10.3 Å thick, with its lowest 67% of atoms held and Mo and N outermost. In rev-vdW-DF2 it had the lowest surface energy of 12 endings with the film's own formula, of 8 low-index faces that aren't polar, each in its smallest cell. In rev-vdW-DF2's tests of this slab with Cl, CO and an adatom, a finer k-mesh than the energies' moved an energy of adsorption by up to 0.03 eV (1.3%), a wider cell (where the site was the same) by 0.01 eV (0.4%), and more held layers by 0.01 eV (0.6%), where the percentages are of those energies' mean size. In rev-vdW-DF2 3.5% of the bulk crystal's phonon modes are imaginary, down to 125i cm⁻¹, so it may distort, though this slab didn't. By that functional's static energies this ending would take up more N wherever the film is stable, so a lone fragment here binds to a face that would probably be partly covered. Vibrations are taken on a rigid slab, so by the reduced mass the stretch of a bond to one of its N, other than H's, can be a quarter or more too low. The film is taken to be this form of the crystal, though it may grow in another, or be amorphous.", "method": "Plane-wave PAW DFT in our DFT code. rev-vdW-DF2 made the structures and vibrations, from starts that learned potentials proposed, and r²SCAN+rVV10, optB88-vdW and RPBE are single points on those structures. optB88-vdW is close kin to rev-vdW-DF2, so their agreement shows little, and RPBE has no dispersion, so it binds large fragments too weakly. A star marks what is adsorbed. Each fragment is alone in its cell on a clean face, where a film that grows is crowded and rough. Energies are electronic, with no zero-point energy unless they say so. The slab is Mo72N36, with its lowest 72 atoms held, in a cell of 1.08 nm² by 30 Å, with a dipole correction. Its k-mesh is 2×2 shifted for structures and 3×3 shifted for energies, which are extrapolated from a Gaussian smearing of 0.2 eV. Each energy had a search for lower electronic states. rev-vdW-DF2's also tested for a magnet, and the other methods have spin only where it found one. Wavenumbers are with the slab held still, so by the reduced mass the stretch of a bond to one of its atoms is too low, by up to about half where that atom is much the lighter. Reactants and products are each at their lowest found, and apart, from runs that aren't among those timed here. Atoms count as bonded within 1.22 times the sum of their covalent radii plus 0.1 Å, and hollows of different stacking aren't told apart.", "search": "The learned potential PET-MAD began 36 scans and 80 guesses with the bonds half made, and refined the lowest, which it also tried at 24 other places. Another learned potential climbed from 32 copies of the lowest tops. DFT tried 5 of the lowest paths, and a lower one may exist. Moves between sites and conformers are taken to be faster than the step. One calculator jumped between all these structures, which is the likely cause of any warning on its trajectory's energy.", "known_errors": ["Against 15 barriers of small molecules on Ru, Rh, Ir and NiAl, derived from measurements (three are those of functionals that match molecular beams, one of them RPBE), the mean absolute error was 0.41 eV (46% of the mean size) in rev-vdW-DF2, 0.50 (55%) in r²SCAN+rVV10, 0.35 (39%) in optB88-vdW and 0.16 (18%) in RPBE. On average rev-vdW-DF2 put the 7 from the gas 0.56 eV (77%) too low, the 5 splittings on the surface 0.29 eV (31%) too low and the 3 recombinations 0.28 eV (22%) too high. In rev-vdW-DF2, 29 differences between them of over 0.2 eV (0.87 on average) were 58% off, and 86% had the right sign. So rev-vdW-DF2 missed our pass mark (0.2 eV and 25%, with differences under 50% off and 85% right in sign). RPBE met it. Trends between faces are barely tested. No measured case had a halogen, a precursor or a large ligand, or was on Mo or a silicide.", "In all 26 whole reactions that were checked against tabulated enthalpies (of metal halides, carbonyls and RuO₄), all four methods put the way from the gaseous precursor to the film too far uphill, by a mean 1.6 to 1.9 eV a molecule (47% to 57% of the mean size). Their spread doesn't show this error, and how it's shared among the steps is unknown.", "A random 162 steps were searched again on PET-MAD alone, about three times as hard and from another seed. In rev-vdW-DF2 its top was over 0.1 eV lower (about 14% of a typical barrier) in 24, and that much higher in 11. Only 10 of the lower ones were converged saddles that lead to the products, and those were at most 0.5 eV lower.", "As a test of the program alone, VASP made r²SCAN+rVV10 single points on the same structures for 1099 steps of smaller fragments without spin. Its barriers differed from our DFT code's by a mean 0.004 eV (0.6% of their mean size), and by at most 0.03."], "top_above_the_reactants_eV": {"r²SCAN+rVV10": 0.38, "RPBE": 0.79}, "reaction_energy_eV": {"rev-vdW-DF2": 0.21, "r²SCAN+rVV10": 0.25, "optB88-vdW": 0.21, "RPBE": 0.47, "range": "0.26 eV, 91% of their mean size (0.04 eV without RPBE)", "signs": "agree"}, "rates": {"about": "By transition-state theory, at kT/h over the highest in free energy of the top and the two sides, with no tunnelling, diffusion or count of equivalent paths. Where two fragments meet, a constant is per site, and is to be multiplied by both coverages. The adsorbate's atoms vibrate harmonically on a rigid slab, with imaginary modes and those under 50 cm⁻¹ raised to that, which understates the entropy of what is loosely bound.", "°C": [200, 300, 400], "forward": {"rev-vdW-DF2_zero_point_change_to_the_top_eV": -0.03, "rev-vdW-DF2_prefactor_over_the_top_at_300_°C_per_s": "1.1e+12", "log10_rate_constant_per_s": {"rev-vdW-DF2": [8.0, 8.7, 9.2], "r²SCAN+rVV10": [8.4, 9.0, 9.5], "optB88-vdW": [8.1, 8.8, 9.3], "RPBE": [4.0, 5.4, 6.4], "range": [4.4, 3.6, 3.1], "range_without_RPBE": [0.4, 0.3, 0.3]}}, "backward": {"rev-vdW-DF2_zero_point_change_to_the_top_eV": 0.01, "rev-vdW-DF2_prefactor_over_the_top_at_300_°C_per_s": "6.9e+11", "log10_rate_constant_per_s": {"rev-vdW-DF2": [9.6, 10.0, 10.2], "r²SCAN+rVV10": [10.4, 10.6, 10.8], "optB88-vdW": [9.7, 10.0, 10.3], "RPBE": [8.4, 9.0, 9.4], "range": [2.0, 1.6, 1.4], "range_without_RPBE": [0.8, 0.6, 0.6]}}}, "in_rev-vdW-DF2": {"apart": {"Mo((CH3)3CNH2)(NH)*": "Mo to 4 Mo; N to 2 Mo", "Mo(NH)*": "Mo to 4 Mo; N to 1 Mo", "(CH3)3CNH2*": "N to 1 Mo"}, "along_the_path": {"before": {"eV_against_the_top_on_the_structures_mesh": -0.13, "parting_Mo1–C11_Å": 2.61, "bonded": "Mo to 4 Mo; N to 1 Mo; N to 2 Mo"}, "top": {"eV_against_the_top_on_the_structures_mesh": 0.0, "parting_Mo1–C11_Å": 2.78, "bonded": "Mo to 4 Mo; N to 1 Mo; N to 2 Mo"}}, "at_the_top": {"bonds_to_the_slab_Å": {"Mo1–Mo(s)": [2.38, 2.46, 3.05, 3.12], "N15–Mo(s)": [2.32], "N18–Mo(s)": [2.15, 2.29]}, "own_bonds_Å": {"C2–C6": 1.52, "C6–C7": 1.54, "C6–C11": 1.55, "C6–N15": 1.5, "Mo1–N18": 1.94}, "bader_charge_e": -0.36, "bader_charges_e": {"Mo1": 0.57, "C2": 0.0, "C6": 0.33, "C7": 0.02, "C11": -0.05, "N15": -1.01, "N18": -1.27}, "work_function_eV": {"clean": 4.15, "with_it": 2.94}, "d_band_centre_of_the_bonded_atoms_when_clean_eV": -0.31, "largest_move_of_a_slab_atom_Å": 0.22, "wavenumbers_cm-1": "77i 54 69 107 122 136 149 156 190 196 231 259 300 335 378 408 420 442 517 536 595 626 676 731 860 903 926 937 987 1000 1066 1098 1174 1228 1290 1313 1347 1371 1402 1419 1425 1447 1451 1487 1564 2783 2846 2899 2931 2967 2999 3001 3003 3010 3271 3330 3373", "structure_Å": "Mo1 0.00 0.00 1.44; C2 -2.50 -2.91 3.09; H3 -1.89 -2.95 2.17; H4 -1.87 -3.14 3.96; H5 -3.28 -3.69 3.01; C6 -3.13 -1.53 3.25; C7 -3.95 -1.47 4.54; H8 -4.71 -2.26 4.56; H9 -4.46 -0.50 4.65; H10 -3.29 -1.61 5.42; C11 -2.06 -0.41 3.27; H12 -1.05 -0.86 3.40; H13 -2.21 0.30 4.09; H14 -2.12 0.21 2.34; N15 -4.07 -1.30 2.09; H16 -4.85 -1.97 2.17; H17 -4.50 -0.37 2.18; N18 1.93 -0.06 1.52; H19 2.63 0.06 2.26; Mo(s) 2.24 1.41 -0.22; Mo(s) -0.71 -1.43 -0.32; Mo(s) -0.64 1.69 -0.22; Mo(s) 2.20 -1.33 -0.19; Mo(s) -3.77 -1.43 -0.21"}}, "doubts": ["Some of these results are doubtful; see the notes after them."], "notes_on_the_results": {"doubts": ["Mo(NH)* had the program's warning on its electronic state: density in vacuum."]}, "run_times": ["a search for a fragment's poses with the learned potential PET-MAD (127 atoms): 1,107 s on 16 vCPUs (AMD EPYC).", "a search for a step's saddles with the learned potential PET-MAD (127 atoms): 5,746 s on 16 vCPUs (Intel Xeon).", "rev-vdW-DF2 search for a saddle and its ends in our DFT code, with the learned potential PET-MAD choosing the steps, 2 runs (127 atoms): 2,979 to 5,470 s each on 16 vCPUs (AMD EPYC, Intel Xeon).", "rev-vdW-DF2 relaxation of a slab in our DFT code (108 atoms): 56 s on 16 vCPUs (AMD EPYC).", "rev-vdW-DF2 single point on a slab in our DFT code, with a search for lower electronic states, 3 runs (108 to 127 atoms): 44 to 1,262 s each on 16 vCPUs (AMD EPYC, Intel Xeon).", "r²SCAN+rVV10 single point on a slab in our DFT code, with a search for lower electronic states, 2 runs (108 to 127 atoms): 206 to 365 s each on 16 vCPUs (AMD EPYC, Intel Xeon).", "optB88-vdW single point on a slab in our DFT code, with a search for lower electronic states, 2 runs (108 to 127 atoms): 107 to 266 s each on 16 vCPUs (Intel Xeon).", "RPBE single point on a slab in our DFT code, with a search for lower electronic states, 2 runs (108 to 127 atoms): 61 to 107 s each on 16 vCPUs (AMD EPYC).", "searches for saddles and their ends with a learned potential, and not DFT (127 atoms): 33 s on one shared H100.", "rev-vdW-DF2 force constants of an adsorbate by finite differences in our DFT code, 4 runs (127 atoms): 916 to 2,662 s each on 16 vCPUs (AMD EPYC, Intel Xeon)."]}